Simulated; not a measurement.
{"formula": "La2NbIr3Ge4", "space_group": "P-4m2", "property": "plasma frequency and Fermi velocity", "method": {"name": "r²SCAN", "program": "The DFT code and BoltzTraP2 26.3.1", "known_error": "In our tests on 28 metals, its plasma frequencies missed the measured ones by 13% in the median and were mostly too high, most of all in the magnets Fe and FeSn, at 1.7 and 2.6 times the measured."}, "notes": ["BoltzTraP2 interpolated the bands from 115 irreducible k-points. The sums over the Fermi surface are at 300 K, without spin–orbit coupling. The plasma frequency is Drude's, unscreened. All electrons are taken to have one mean free path λ, which isn't calculated. Correlations that make electrons heavier are left out."], "values": {"plasma_frequency_eV": 3.37, "rms_fermi_velocity_1e5_m_per_s": 3.52, "resistivity_times_mean_free_path_1e-16_ohm_m2": 17.4, "lowest_plasma_frequency_eV": 2.22, "highest_plasma_frequency_eV": 3.82, "resistivity_times_mean_free_path_along_best_axis_1e-16_ohm_m2": 14.5, "resistivity_times_mean_free_path_along_worst_axis_1e-16_ohm_m2": 29.5}, "structure": {"cell": {"a": 4.251, "c": 10.71}, "sites": [["La", "2g", 0, 0.5, 0.2611], ["Nb", "1a", 0, 0, 0], ["Ir", "1b", 0.5, 0.5, 0], ["Ir", "2g", 0, 0.5, 0.6212], ["Ge", "1c", 0.5, 0.5, 0.5], ["Ge", "1d", 0, 0, 0.5], ["Ge", "2g", 0, 0.5, 0.8552]], "relaxed_in": "r²SCAN", "starting_structure": "a calculated one from the Alexandria database"}, "ground_state": {"method": "r²SCAN", "program": "dft", "energy_above_hull_meV_per_atom": 93, "magnetic_order": "none"}, "notes_on_the_results": {"notes": ["The plasma frequency is 3.82 eV in the ab plane and 2.22 along c, with a root mean square of 3.37. On their own k-mesh, these sums have 0.68 states per eV and atom at the Fermi level.", "The resistivity times λ is 14.5 × 10⁻¹⁶ Ω m² in the ab plane and 29.5 along c, with a harmonic mean of 17.4."]}, "run_times": {"this_property": ["r²SCAN single point with band energies (10 atoms, 256 k-points, bands at 50 k-points): 36 s on 4 vCPUs (AMD EPYC).", "r²SCAN single point with band energies, 2 runs (10 atoms, 256 k-points): 16 s (bands at 115 k-points) and 34 s (bands at 320 k-points) on 16 vCPUs (AMD EPYC).", "BoltzTraP2, band interpolation and Boltzmann transport, 2 runs (10 atoms, 7 bands): 3 s (50 irreducible k-points) and 4 s (115 irreducible k-points) on 4 vCPUs (Intel Xeon).", "Together these used 16 vCPU-minutes."]}}